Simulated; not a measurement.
{"material": "amorphous SiO₂/largely crystalline HfO₂ with an oxide layer of 75% Mg and 25% Ga", "family": "dipole layers between amorphous silica and largely crystalline hafnia", "design": {"dopant": "Ga", "codopant": "Mg", "share": 75}, "added_cations_1e14_per_cm2": {"Ga": 1.81, "Mg": 5.44}, "method": "Learned potentials made this structure. NEP89 quenched the two films, and PET-MAD relaxed them, and then, with every mass set to 25 u, melted the middle of the stack at 5000 K, held it at 3200 K for 4.5 ps, cooled it to 1400 K in 9 ps and then to 100 K, and relaxed it. r²SCAN at 500 eV (PAW, Γ point, dipole correction) then relaxed it for up to 12 steps, towards 0.12 eV/Å. Atoms tagged 0 stayed where the potentials put them, and those tagged 2 moved as one body. The undoped stacks' and crystalline oxides' values were calculated beforehand in the DFT code, with the same PAW files. A threshold shift is the vacuum step of a blank, which is the same stack with a layer of HfO₂, less this stack's.", "check_against_measurements": "This method missed its check: for six elements, differences between mean shifts were 0.32 V off, where 0.25 was allowed and predicting no change gives 0.44. That supports a large change's direction, and not its size. The other quantities are unchecked. No measured shift was compared for Ga.", "limits": "There is no silicon channel, gate metal or fixed charge, and the layer was put at the interface by hand. The potentials have no explicit long-range electrostatics. PET-MAD's energies favour large dipoles more than r²SCAN's do, so it probably exaggerates differences between layers. The slab's free faces can set its gap. The melt's height is fixed by an assumed volume for each oxide, which the added thickness mostly repeats.", "note": "This is one small glass. Its step scatters from glass to glass by 0.6 to 1.2 V, depending on the layer, so only the mean of many is a prediction. A state's shares are as the DFT code divides it among the atoms, and another division would give other shares.", "zero_of_the_shifts": "The blank only adds HfO₂ to HfO₂, which should shift nothing, yet its vacuum step lies 0.26 ± 0.05 V from that of the stack with no layer, for an unknown cause. So the zero of these shifts is unsure by about that much, and those from the blank were mostly more negative than the measured ones. This layer's mean shift is negative from the blank and positive from the stack with no layer, so the calculation doesn't show which way it moves a threshold.", "threshold_shift_of_all_cells_V": {"mean": -0.257, "standard_error": 0.077, "cells": 128, "mean_from_the_stack_with_no_layer": 0.007}, "r2SCAN": {"vacuum_step_hafnia_less_silica_eV": -1.268, "slab_gap_eV": 3.678, "highest_filled_state_shares": {"O": 0.94, "Si": 0.03, "Hf": 0.01, "Ga": 0.0, "Mg": 0.01}, "lowest_empty_state_shares": {"O": 0.39, "Si": 0.0, "Hf": 0.6, "Ga": 0.0, "Mg": 0.0}, "threshold_shift_V": -0.422, "largest_force_left_eV_per_angstrom": 0.074, "dopants": {"Ga": {"effective_coordination_number": 4.35, "oxygen_bond_angstrom": 1.913, "share_of_its_oxygens_on_Si": 0.4, "share_of_its_oxygens_on_Hf": 0.6}, "Mg": {"effective_coordination_number": 3.81, "oxygen_bond_angstrom": 1.991, "share_of_its_oxygens_on_Si": 0.7, "share_of_its_oxygens_on_Hf": 0.45}}, "Si_O_Si_bridges": 40, "oxygens_on_one_Si": 16, "O_O_bonds": 0}, "structure_from_the_learned_potentials": {"cell_angstrom": [10.5, 10.5, 28.0], "elements": "O O O O O O O O O Si O O Si Si O Si Si Si O O O O O O O Si O O O O O Si O O O O O O O O O O Si Si Si O Si O O O Si O O O Si Si O O Si Si Si O Si O Si Si O O Si O Si Si O Hf O O O O O O O Hf Hf O O O Hf Hf O Hf O O O Hf Hf O Hf O O O Hf O O O O O O Hf O O O O Hf O O Hf O Hf Hf O O O O Hf O Hf O O O O O Hf O Hf Hf O Hf Hf O Hf O Hf O O Ga Mg O Mg O O O Mg O O O Mg O Mg Ga Mg O", "tags": "10010001001010111010110111011000110111100011001000000010111011111011000022212112122111212112221111111212121121222111112212211211122222122122212211111111111111111", "positions_angstrom": [[2.25, 2.025, 10.267], [7.977, 2.748, 6.777], [0.426, 9.484, 7.359], [10.33, 2.006, 11.431], [2.584, 2.646, 5.65], [4.185, 0.449, 6.111], [9.515, 9.741, 5.173], [1.519, 5.65, 9.737], [2.039, 4.202, 7.676], [7.746, 1.691, 7.973], [9.737, 3.207, 13.786], [6.371, 1.012, 7.516], [3.231, 1.702, 9.041], [0.568, 9.525, 5.733], [5.48, 5.427, 15.669], [5.098, 4.326, 9.189], [0.937, 5.879, 11.268], [9.56, 9.828, 8.147], [6.91, 10.143, 9.965], [1.297, 8.131, 5.236], [8.65, 6.382, 9.864], [4.15, 0.458, 9.576], [8.597, 4.931, 5.536], [8.096, 8.239, 11.47], [7.326, 2.251, 9.468], [2.999, 5.489, 13.544], [0.085, 3.268, 6.148], [9.568, 7.398, 16.928], [3.556, 6.922, 14.029], [8.351, 9.051, 7.392], [9.152, 0.88, 7.977], [5.559, 10.349, 6.769], [6.984, 4.621, 13.555], [0.227, 7.405, 11.19], [2.138, 6.81, 7.411], [1.574, 0.2, 12.231], [9.624, 9.08, 9.576], [5.449, 1.62, 11.585], [10.316, 4.993, 11.931], [9.245, 4.48, 8.12], [2.243, 1.184, 7.802], [7.773, 6.522, 7.487], [9.32, 7.751, 10.474], [6.857, 9.254, 11.377], [9.147, 3.828, 6.611], [1.614, 5.299, 5.353], [5.776, 4.358, 14.512], [8.038, 7.598, 5.15], [1.598, 0.23, 5.4], [6.657, 4.666, 8.746], [1.607, 3.85, 6.158], [4.051, 5.562, 8.669], [10.165, 6.702, 6.516], [6.602, 9.758, 5.629], [6.591, 2.55, 10.918], [1.216, 6.734, 6.076], [1.859, 4.928, 14.561], [6.616, 9.884, 12.828], [5.325, 9.859, 9.519], [2.69, 1.112, 6.232], [8.912, 7.832, 15.42], [2.372, 5.78, 12.08], [9.247, 2.106, 12.642], [5.194, 8.944, 10.935], [1.405, 1.656, 11.622], [8.066, 5.465, 8.667], [4.278, 2.946, 8.708], [7.847, 2.59, 11.962], [8.619, 6.443, 6.114], [5.19, 9.317, 8.001], [2.451, 5.576, 8.424], [8.099, 9.102, 5.78], [5.559, 3.948, 21.033], [4.09, 7.448, 22.42], [2.794, 2.201, 22.795], [4.129, 5.785, 19.01], [5.236, 9.198, 22.846], [10.018, 9.069, 15.194], [9.714, 0.533, 17.137], [8.089, 3.949, 20.843], [4.467, 3.697, 17.772], [6.676, 5.698, 21.324], [1.425, 2.201, 21.32], [6.932, 5.703, 19.32], [1.658, 5.884, 19.164], [5.547, 3.902, 10.74], [1.426, 9.2, 21.318], [0.569, 2.114, 17.44], [10.487, 2.198, 22.847], [3.052, 0.275, 18.775], [4.4, 7.357, 17.073], [2.795, 9.203, 22.793], [2.793, 5.704, 22.794], [4.089, 0.448, 22.423], [8.214, 0.497, 18.644], [1.717, 9.172, 19.18], [2.79, 4.172, 18.737], [5.762, 2.862, 15.25], [1.254, 4.044, 17.367], [1.781, 7.623, 17.018], [3.129, 0.725, 15.453], [2.84, 7.45, 20.836], [6.96, 9.27, 19.068], [5.234, 5.697, 22.845], [4.116, 1.188, 17.266], [8.044, 5.701, 22.799], [6.792, 1.966, 19.163], [5.906, 2.337, 17.192], [0.309, 3.95, 21.034], [1.72, 0.278, 17.252], [0.31, 7.45, 21.032], [10.488, 9.2, 22.846], [9.34, 7.449, 22.426], [9.465, 9.132, 18.793], [9.406, 2.495, 18.592], [3.217, 8.041, 15.539], [9.404, 5.553, 18.699], [3.071, 7.496, 18.728], [4.088, 3.947, 22.424], [8.09, 0.45, 20.841], [4.307, 9.247, 18.654], [8.046, 2.201, 22.8], [8.091, 7.448, 20.841], [0.235, 9.248, 17.259], [1.907, 2.176, 19.091], [6.677, 2.2, 21.325], [4.548, 9.555, 15.706], [3.964, 1.158, 13.789], [2.053, 2.795, 12.639], [2.839, 0.45, 20.837], [5.561, 0.45, 21.033], [9.342, 0.448, 22.424], [0.311, 0.45, 21.029], [1.425, 5.701, 21.32], [5.669, 5.542, 17.635], [5.236, 2.198, 22.85], [6.677, 9.199, 21.323], [5.956, 9.006, 17.186], [5.563, 7.448, 21.032], [9.339, 3.949, 22.427], [8.045, 9.202, 22.798], [8.351, 7.283, 18.764], [2.837, 3.95, 20.839], [10.487, 5.7, 22.848], [8.334, 4.042, 18.894], [4.079, 2.732, 12.57], [6.893, 7.231, 17.415], [0.43, 5.868, 17.523], [2.093, 9.593, 14.871], [4.297, 4.42, 13.549], [7.521, 8.738, 15.56], [8.848, 5.084, 13.293], [6.875, 0.455, 17.018], [9.218, 0.67, 13.42], [1.426, 2.048, 15.445], [4.773, 0.018, 12.491], [7.122, 3.978, 17.451], [7.793, 10.242, 14.351], [1.068, 3.349, 14.125], [0.474, 10.063, 13.715], [9.002, 6.652, 14.408]]}, "structure_after_r2SCAN": {"cell_angstrom": [10.5, 10.5, 28.0], "elements": "O O O O O O O O O Si O O Si Si O Si Si Si O O O O O O O Si O O O O O Si O O O O O O O O O O Si Si Si O Si O O O Si O O O Si Si O O Si Si Si O Si O Si Si O O Si O Si Si O Hf O O O O O O O Hf Hf O O O Hf Hf O Hf O O O Hf Hf O Hf O O O Hf O O O O O O Hf O O O O Hf O O Hf O Hf Hf O O O O Hf O Hf O O O O O Hf O Hf Hf O Hf Hf O Hf O Hf O O Ga Mg O Mg O O O Mg O O O Mg O Mg Ga Mg O", "tags": "10010001001010111010110111011000110111100011001000000010111011111011000022212112122111212112221111111212121121222111112212211211122222122122212211111111111111111", "positions_angstrom": [[2.288, 2.289, 10.126], [7.977, 2.748, 6.777], [0.426, 9.484, 7.359], [10.383, 2.39, 11.388], [2.584, 2.646, 5.65], [4.185, 0.449, 6.111], [9.515, 9.741, 5.173], [1.512, 5.674, 9.735], [2.039, 4.202, 7.676], [7.746, 1.691, 7.973], [9.723, 3.505, 13.763], [6.371, 1.012, 7.516], [3.26, 1.766, 8.978], [0.568, 9.525, 5.733], [5.575, 5.896, 15.458], [5.096, 4.341, 9.137], [1.092, 6.091, 11.268], [9.56, 9.828, 8.147], [6.884, 10.187, 9.939], [1.297, 8.131, 5.236], [8.639, 6.376, 9.883], [4.123, 0.507, 9.549], [8.597, 4.931, 5.536], [8.019, 8.28, 11.445], [7.376, 2.304, 9.444], [3.19, 5.955, 13.405], [0.085, 3.268, 6.148], [9.701, 7.894, 16.825], [3.721, 7.408, 13.864], [8.351, 9.051, 7.392], [9.152, 0.88, 7.977], [5.559, 10.349, 6.769], [7.102, 5.086, 13.351], [0.178, 7.471, 11.15], [2.138, 6.81, 7.411], [1.638, 0.558, 12.1], [9.589, 9.111, 9.582], [5.509, 1.695, 11.471], [10.685, 5.176, 12.214], [9.245, 4.48, 8.12], [2.243, 1.184, 7.802], [7.773, 6.522, 7.487], [9.249, 7.791, 10.468], [6.795, 9.328, 11.372], [9.147, 3.828, 6.611], [1.614, 5.299, 5.353], [5.895, 4.822, 14.312], [8.038, 7.598, 5.15], [1.598, 0.23, 5.4], [6.657, 4.666, 8.746], [1.607, 3.85, 6.158], [4.051, 5.562, 8.669], [10.165, 6.702, 6.516], [6.602, 9.758, 5.629], [6.632, 2.641, 10.86], [1.216, 6.734, 6.076], [2.042, 5.386, 14.39], [6.579, 10.043, 12.784], [5.296, 9.902, 9.511], [2.69, 1.112, 6.232], [9.092, 8.299, 15.292], [2.58, 6.238, 11.923], [9.279, 2.424, 12.591], [5.157, 8.996, 10.922], [1.468, 2.019, 11.51], [8.066, 5.465, 8.667], [4.354, 2.956, 8.593], [7.853, 2.84, 11.912], [8.619, 6.443, 6.114], [5.19, 9.317, 8.001], [2.451, 5.576, 8.424], [8.099, 9.102, 5.78], [5.657, 4.495, 20.817], [4.187, 7.996, 22.204], [2.892, 2.749, 22.579], [4.216, 6.308, 18.791], [5.334, 9.745, 22.63], [10.261, 9.45, 15.07], [9.841, 1.016, 16.934], [8.187, 4.497, 20.627], [4.574, 4.217, 17.573], [6.774, 6.245, 21.108], [1.523, 2.748, 21.104], [7.008, 6.247, 19.111], [1.752, 6.423, 18.954], [5.491, 3.961, 10.709], [1.524, 9.747, 21.102], [0.683, 2.633, 17.165], [10.585, 2.745, 22.631], [3.148, 0.822, 18.562], [4.528, 7.876, 16.874], [2.892, 9.75, 22.577], [2.891, 6.251, 22.578], [4.187, 0.995, 22.207], [8.335, 1.022, 18.42], [1.794, 9.716, 18.962], [2.883, 4.698, 18.52], [5.908, 3.329, 15.04], [1.347, 4.57, 17.161], [1.919, 8.157, 16.818], [3.2, 1.273, 15.267], [2.937, 7.997, 20.62], [7.031, 9.822, 18.866], [5.332, 6.245, 22.629], [4.227, 1.72, 17.07], [8.142, 6.248, 22.583], [6.91, 2.512, 18.942], [6.017, 2.862, 16.99], [0.407, 4.498, 20.818], [1.833, 0.805, 17.029], [0.408, 7.998, 20.816], [10.586, 9.747, 22.63], [9.438, 7.997, 22.21], [9.531, 9.662, 18.628], [9.505, 3.001, 18.341], [3.348, 8.563, 15.347], [9.493, 6.051, 18.541], [3.179, 8.022, 18.519], [4.186, 4.494, 22.208], [8.187, 0.997, 20.625], [4.385, 9.778, 18.443], [8.143, 2.749, 22.584], [8.189, 7.996, 20.625], [0.361, 9.752, 17.138], [2.007, 2.709, 18.863], [6.774, 2.747, 21.109], [4.69, 10.072, 15.5], [4.072, 1.639, 13.626], [2.17, 3.188, 12.434], [2.937, 0.997, 20.621], [5.659, 0.997, 20.817], [9.44, 0.996, 22.208], [0.408, 0.997, 20.813], [1.522, 6.248, 21.104], [5.764, 6.072, 17.42], [5.334, 2.746, 22.634], [6.775, 9.746, 21.107], [6.062, 9.525, 17.01], [5.661, 7.996, 20.816], [9.437, 4.496, 22.211], [8.143, 9.749, 22.582], [8.442, 7.787, 18.573], [2.934, 4.497, 20.623], [10.584, 6.247, 22.632], [8.442, 4.53, 18.68], [4.214, 3.122, 12.346], [6.996, 7.753, 17.215], [0.517, 6.368, 17.347], [2.255, 10.106, 14.652], [4.445, 4.857, 13.347], [7.727, 9.224, 15.425], [8.964, 5.448, 13.326], [6.998, 0.979, 16.779], [9.241, 0.966, 13.308], [1.529, 2.599, 15.199], [4.732, 0.245, 12.492], [7.232, 4.518, 17.24], [7.709, 10.73, 14.24], [1.092, 3.93, 13.773], [0.553, 10.464, 13.592], [9.172, 7.045, 14.362]]}, "run_times": ["melt and quench of 2 cells with the learned potential PET-MAD, 64 runs (161 atoms): 2,047 to 5,762 s each on 4 vCPUs (AMD EPYC, Intel Xeon).", "r²SCAN relaxation, 128 runs (161 atoms): 95 to 1,109 s each on 16 vCPUs (AMD EPYC, Intel Xeon).", "HSE06 single point, 4 runs (161 atoms): 437 to 727 s each on 16 vCPUs (AMD EPYC, Intel Xeon)."]}